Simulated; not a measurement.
{"formula": "Ag2FeGeS4", "space_group": "I-42m", "property": "band gap and magnetic moments under pressure", "method": {"name": "r²SCAN, from cells of slightly less and more volume with the shape and atoms relaxed, at 0 K", "program": "dft", "known_error": "In our tests of r²SCAN on nine mostly stiff crystals without moments, the gap's dE/d ln V was on average 1.0 eV from the measured one and its dE/dP 7 meV per GPa, though a soft crystal's error per GPa can be many times that, and those tests say nothing of a magnet's slopes."}, "notes": ["The remaining notes are on the crystal's structure and ground state.", "r²SCAN can choose the wrong magnetic order, or give one to a crystal that really has none."], "caution": "Some of these results are doubtful; see the notes after them.", "structure": {"cell": {"a": 5.372, "c": 11.851}, "sites": [["Ag", "4d", 0, 0.5, 0.25], ["Fe", "2a", 0, 0, 0], ["Ge", "2b", 0, 0, 0.5], ["S", "8i", 0.2436, 0.2436, 0.3919]], "relaxed_in": "r²SCAN", "starting_structure": "a calculated one from the Open Quantum Materials Database"}, "values": {"gap_slope_with_pressure_meV_per_GPa": -11.9, "gap_slope_with_log_volume_eV": 0.78, "least_direct_gap_slope_with_log_volume_eV": -0.33, "log_moment_slope_with_log_volume": 0.14, "hydrostatic_bulk_modulus_GPa": 65.2}, "ground_state": {"method": "r²SCAN", "program": "dft", "energy_above_hull_meV_per_atom": 14, "band_gap_eV": 0.89, "magnetic_order": "antiferromagnetic"}, "notes_on_the_results": {"notes": ["With 2% less and more volume (steps of 0.02 in ln V), and the shape and atoms relaxed, in the same magnetic order, the pressure changes by +1.36 and −1.24 GPa, which is a bulk modulus of 65.2 GPa. Each 1% of volume changes a by 0.37% and c by 0.27%.", "The r²SCAN gap changes by −16 meV when squeezed and by +15 meV when stretched, so dE/d ln V is 0.78 eV and dE/dP is −11.9 meV per GPa.", "The least direct gap changes by +7 meV when squeezed and by −6 meV when stretched, so its dE/d ln V is −0.33 eV and its dE/dP is 5.1 meV per GPa.", "The integral of the spin density's size, which is 0.49 μB per atom, changes by −0.30% when squeezed and by +0.28% when stretched, so d ln m/d ln V is 0.14.", "A slope of under 1 eV in the volume is within the method's error, so even its sign is unsure.", "The remaining notes are on the crystal's structure and ground state.", "Without a U, the gap in r²SCAN of a compound with moments on an open d shell can be several times too narrow."]}, "run_times": {"this_property": ["r²SCAN relaxation in a fixed cell, 7 runs (16 atoms, 120 k-points, spin-polarised): from 32 s (5 steps) to 80 s (4 steps) on 16 vCPUs, summing to 6.0 min.", "r²SCAN single point with band energies, 3 runs (16 atoms, 120 k-points, spin-polarised): from 19 s (bands at 44 k-points) to 49 s (bands at 54 k-points) on 16 vCPUs, summing to 1.8 min.", "Together these used 2.1 vCPU-hours."]}}